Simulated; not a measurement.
{"defect": "a dangling bond on Ge, backed by two Ge and one O", "passivant": "OH", "place": "0.2 Å into the Ge from interface 2, the lower (001) face of Ge under Al₂O₃", "stack": "Al₂O₃ on Ge(001)", "series": ["one dangling bond's passivants (at H114, a dangling bond on Ge, backed by two Ge and one O) in a stack of Al₂O₃ on Ge(001), by the passivant", "OH on the dangling bonds in a stack of Al₂O₃ on Ge(001)"], "model": "The clean cell has 242 atoms and is 11.4 × 11.4 Å in the plane. It repeats 17 Å of Ge and 13 Å of amorphous Al₂O₃, with no vacuum. The cell is a periodic stack of 17 Å of Ge(001), at its own r²SCAN lattice in the plane, and 13 Å of amorphous Al₂O₃, of about 3.1 g/cm³. The channel's two faces have 25 Ge–O and 4 Ge–H bonds, and 2 Ge–Ge between their own atoms. The film has just enough oxygen to close every shell. The learned potentials NEP89 and PET-MAD melted the film and cooled it over about 140 ps, with restraints that kept the faces' chosen bonds, the layers and a small dipole, and kept it from crystallising. It was chosen from several such quenches for a clean gap and a weak field in the channel, in r²SCAN. r²SCAN made and undid 12 defects in it, to let it settle, and relaxed its atoms and its period. A real interface has many local structures, and this is only one model. ", "method": "Plane-wave PAW DFT in our DFT code, with waves that fade out about a cutoff of 510 eV and end at 561, the one k-point (¼, ¼, ¼) and 0.01 eV of Gaussian smearing. The meta-GGA r²SCAN and the screened hybrid HSE06 each relaxed all the atoms, at a fixed lattice. The learned potential PET-MAD, which knows no charge, relaxed 12 starts of the bare defect and 94 with the passivant, and proposed their forms. Rough neutral single points, and then the relaxed states' orbitals, suggested which charges could be stable with the Fermi level between about -1.6 and 2.5 eV on HSE06's scale below. No charge past ±4 was tried, nor past ±2 in a cell that differs from the clean one only by an O atom or an added H. r²SCAN relaxed the likeliest forms, and any that were built by rule, with the charge +1, 0 or −1 when bare and 0 with the passivant. In each charge that the passivated one held, it also relaxed any new form among the lowest two that another learned potential found from those forms and 32 or more distortions. For the passivated defect that search had two rounds, whose starts and forms are counted together, repeats included. The second had more and other distortions, and handed up to twice as many forms to r²SCAN. HSE06 relaxed the lowest of them, and further starts. Each charge's lowest state was then solved again with a free spin and a search for lower electronic states. A charge counts only if it stays at the defect, and its periodic images are removed by this study's own solution of Komsa and Pasquarello's model for layered dielectrics. The single points are only of the charges that HSE06 holds. So small a cell can't show a shallow level. A layer's band edges are calculated apart, in the same functional on a k-mesh, and lined up by the potential at its inner atoms. They are the bulk material's, and lack a thin layer's confinement, though a monolayer's are those of the lone sheet. A crystal's have r²SCAN's shift from spin–orbit coupling, which nothing else has, and a glass's lie in the tails of its bands. No energy has vibrations or temperature.", "known_errors": "Against 10 measured activation energies of H₂'s reaction with dangling bonds and of the H's loss, with zero-point terms, HSE06 was 0.35 eV off on average (16% of their size). That missed our marks, but beat predicting no change between like cases. The others' mean misses were: HISS 0.36 eV (17%), r²SCAN 0.39 eV (18%). At the Si and Ge of a channel, its barriers counted from H₂ in the gas were on average 0.33 eV too low (21%), and its energies to free an H atom 0.48 eV too high (18%). Some of the measured barriers count from H₂ dissolved in the oxide, which could move that first error by 0.1 eV (6%) either way. Those are all in Si, SiGe, SiC or SiO₂, and no other material's, passivant's or step's energy was checked. r²SCAN's anharmonic X–H stretches were on average 2.6% from 12 measured ones, some of them on free surfaces. That failed our check, as it did no better between like cases than predicting no change. Against 10 measured levels of dangling bonds at Si and SiC under SiO₂, HSE06 was 0.58 eV off on average (28% of the gap). That failed our check, as it did no better between like cases than predicting no change. On Si its +1/0 levels were on average 0.31 eV too low (28%), and its 0/−1 levels 0.13 eV too high (12%). On SiC those of a C adatom over a second-layer C, which may not be the measured centre, were 2.01 eV too high (62%). Against 46 measured levels of main-group defects in bulk crystals, placed in the middle of such stacks' channels, HSE06 gave a value for 43, and was 0.13 eV off on average (7% of the gap). That missed our marks, but beat predicting no change between like cases. Against 24 measured levels of transition metals placed likewise, HSE06 was 0.18 eV off on average (13% of the gap). That passed our check. Against 9 measured levels in insulators, which are less surely assigned, HSE06 gave a value for 7, and was 0.54 eV off on average (8% of the insulator's calculated gap), mostly too low. That missed our marks, but beat predicting no change between like cases. Against 36 measured valence offsets at insulators, HSE06 was 0.73 eV off on average (36% of their size), mostly too low. That missed our marks, but beat predicting no change between like cases. HSE06's isotropic hyperfine couplings were a median of 22% from 9 measured ones. That missed our marks, but beat predicting no change between like cases. This stack's HSE06 barrier for holes from Ge into amorphous Al₂O₃, as a mean over its interfaces, is 0.90 eV (28%) under one laboratory's measurement. A 4×4 k-mesh moved r²SCAN's formation energies of seven defects by up to 0.03 eV (about 1%) in a stack on Si that is 12 Å wide, and a Si vacancy's by 0.18 eV (about 5%) in one of 11 Å. The search for forms had one round unless the method says two, and it can miss a lower one, above all in a glass. After one round, a harder search put some charge over 0.1 eV lower in r²SCAN in 18 of 70 random defects, by 0.55 eV on average (19% of those formation energies) and up to 1.3. After two, a third round did so in 8 of 50 others, by 0.47 eV on average (23% of those formation energies) and up to 1.0. A state with fewer than two unpaired electrons had our DFT code's light search for lower electronic states, and its standard one lowered none of 180 such states. In 139 defects, VASP's r²SCAN levels on the same structures differed by 0.02 eV on average (0.8% of the first layer's HSE06 gap). In 73 cases drawn at random, a wider search from another seed found a passivated form over 0.1 eV lower in r²SCAN for 21, by up to 3.44 eV (74% of its binding energy). In 69 cases, VASP's r²SCAN binding energy on the same structures differed by 0.03 eV on average (0.5%).", "notes": ["The stack was built round an H atom at this site, so a larger passivant may have less room than one that was there as the insulator grew.", "In each charge the search preferred forms in which the passivant stays as a cap on that atom. One with other bonds can be lower.", "In HSE06 the passivant isn't only a cap, as it also bonds to other atoms: in charge 0, Al195. Such a charge's energies aren't those of one bond.", "With the passivant: No other charge was run, as no form had an orbital at the defect that could take one in that range. This cell can't show a shallow level.", "With the passivant: The defect may have further levels in its own layer's wider gap, since a charge whose orbital lies in the bands of Ge can't be kept on it here."], "conventions": "Edges, levels and orbitals count from each functional's own valence edge of Ge, where that layer comes nearest to the bare defect. A built-in field makes that edge vary with depth, which moves any energy that changes the charge. A binding energy is what it takes to remove the passivant, and a reaction energy is negative where passivation gives energy off. An energy at an edge or at mid-gap has the Fermi level there in Ge, and each defect in its lowest held charge. Atoms keep their numbers in the clean stack, added ones follow those, and z runs across the layers. Each near atom is at its periodic image nearest the defect, so a bond may cross the cell's edge. An IAO charge is an atom's charge in our DFT code's intrinsic atomic orbitals.", "band_edges_eV": {"HSE06": {"Ge": {"valence": 0.0, "conduction": 0.67}, "amorphous Al₂O₃": {"valence": -2.26, "conduction": 3.18}}, "HISS": {"Ge": {"valence": 0.0, "conduction": 0.93}, "amorphous Al₂O₃": {"valence": -2.7, "conduction": 3.81}}, "TASK": {"Ge": {"valence": 0.0, "conduction": 0.73}, "amorphous Al₂O₃": {"valence": -1.77, "conduction": 4.34}}, "r²SCAN": {"Ge": {"valence": 0.0, "conduction": 0.26}, "amorphous Al₂O₃": {"valence": -1.65, "conduction": 2.73}}, "G₀W₀ from HSE06, in the bulk crystal, on HSE06's scale, with no like correction to the defect's levels": {"known_error": "G₀W₀'s edges aren't shown to be better than the hybrids'.", "Ge": {"valence": -0.51, "conduction": 0.27}}}, "binding_energy_eV": {"against a free OH radical": {"with both in charge 0": {"HSE06": 3.33, "HISS": 3.5, "r²SCAN": 3.45}, "at the valence edge": {"HSE06": 2.98, "HISS": 3.0, "r²SCAN": 3.39}, "at mid-gap": {"HSE06": 3.15, "HISS": 3.47, "r²SCAN": 3.26}, "at the conduction edge": {"HSE06": 2.82, "HISS": 3.01, "r²SCAN": 3.13}}}, "reaction_energy_at_mid-gap_eV": {"exchanging atoms with O₂ molecules and H₂ molecules": {"HSE06": -2.76, "HISS": -3.24, "r²SCAN": -2.81}, "from H₂O, giving off 1/2 H₂": {"HSE06": -0.15, "HISS": -0.48, "r²SCAN": -0.33}}, "effect on the gap of Ge": {"bare, it has a deep level in the gap; with the passivant, it is neutral across the gap": ["HSE06", "HISS"], "bare, it has the charge −1 across the gap, as a fixed charge or an ionised acceptor; with the passivant, it is neutral across the gap": ["r²SCAN"]}, "lowest_held_charges_as_the_Fermi_level_rises_through_that_gap": {"bare": {"HSE06": ["+1", "−1"], "HISS": ["+1", "−1"], "TASK": ["+1", "−1"], "r²SCAN": ["−1"]}, "passivated": {"HSE06": ["0"], "HISS": ["0"], "r²SCAN": ["0"]}}, "charge_transition_levels_eV": {"bare": {"+1/0, which are never the lowest together in HSE06": {"HSE06": 0.36, "HISS": 0.5, "TASK": 0.18, "r²SCAN": 0.06}, "+1/−1": {"HSE06": 0.25, "HISS": 0.47, "TASK": 0.17, "r²SCAN": 0.0}, "0/−1, which are never the lowest together in HSE06": {"HSE06": 0.15, "HISS": 0.44, "TASK": 0.16, "r²SCAN": -0.06}}, "passivated": "No deep level was found."}, "agreement_of_the_functionals": {"spread_of_the_binding_energy_at_mid-gap": "0.32 eV, or 10% of HSE06's binding energy", "all_give_the_reaction_with_the_elements_one_sign": true, "all_give_one_effect_on_the_gap": false}, "bare_at_mid-gap_in_HSE06": [{"charge": "−1", "net_spin_moment_mu_B": 0, "atoms": [{"atom": "Ge4", "bonds_angstrom": {"O110": 1.851, "Ge10": 2.644, "Ge15": 2.679}, "bond_angles_degrees": [82.4, 105.5, 106.0], "iao_charge": 0.53, "iao_charge_in_the_clean_stack": 0.64}], "largest_move_of_a_host_atom_angstrom": {"within 5 Å": 0.55, "beyond": 0.05}, "localised_orbitals": [{"eV": -0.26, "spin": "both", "filling": 1.0, "share_on_the_near_atoms": 0.52, "largest_shares": {"Ge4": 0.23, "Ge10": 0.1, "Ge15": 0.08, "O110": 0.04}}], "included_correction_for_periodic_images_eV": 0.02}], "passivated_in_HSE06": [{"charge": "0", "net_spin_moment_mu_B": 0, "atoms": [{"atom": "O243", "bonds_angstrom": {"H244": 1.34, "Ge4": 1.735, "Al195": 1.757}, "bond_angles_degrees": [107.7, 115.2, 134.5], "iao_charge": -0.82}, {"atom": "H244", "bonds_angstrom": {"O173": 1.065, "O243": 1.34}, "bond_angles_degrees": [169.1], "iao_charge": 0.38}, {"atom": "Ge4", "bonds_angstrom": {"O243": 1.735, "O110": 1.766, "Ge10": 2.456, "Ge15": 2.463}, "bond_angles_degrees": [94.0, 104.7, 107.0, 114.4, 115.3, 120.9], "iao_charge": 0.93, "iao_charge_in_the_clean_stack": 0.64}, {"atom": "O125", "bonds_angstrom": {"Al180": 1.764, "Al123": 1.831, "Al152": 2.033}, "bond_angles_degrees": [92.9, 120.2, 137.3], "iao_charge": -0.91, "iao_charge_in_the_clean_stack": -0.89}, {"atom": "Al195", "bonds_angstrom": {"O121": 1.72, "O243": 1.757, "O190": 1.759, "O215": 1.788}, "bond_angles_degrees": [89.6, 95.3, 112.6, 114.8, 115.3, 130.7], "iao_charge": 1.37, "iao_charge_in_the_clean_stack": 1.33}, {"atom": "Al152", "bonds_angstrom": {"O140": 1.773, "O155": 1.85, "O129": 1.868, "O125": 2.033, "O212": 2.037}, "iao_charge": 1.33, "iao_charge_in_the_clean_stack": 1.34}, {"atom": "O216", "bonds_angstrom": {"Al151": 1.755, "Al213": 1.839, "Al141": 1.859}, "bond_angles_degrees": [97.5, 120.9, 135.0], "iao_charge": -0.91, "iao_charge_in_the_clean_stack": -0.89}], "new_bonds_angstrom": {"Ge4–O243": 1.74, "O125–Al152": 2.03, "O166–Al183": 2.18, "O173–H244": 1.06, "Al195–O243": 1.76, "O243–H244": 1.34}, "broken_bonds_angstrom": {"O125–Al195": 3.67, "Al152–O216": 2.57}, "largest_move_of_a_host_atom_angstrom": {"within 5 Å": 1.35, "beyond": 0.63}, "included_correction_for_periodic_images_eV": -0.04, "near_atoms_angstrom": {"O243": [0.17, 0.02, -0.59], "H244": [-1.07, -0.42, -0.36], "Ge4": [0.89, 0.4, 0.94], "O173": [-2.02, -0.89, -0.32], "Al195": [0.8, -0.33, -2.19], "O110": [2.2, 1.36, 0.23], "Ge10": [-0.91, 1.47, 2.23], "O121": [-0.56, -1.24, -2.7], "Al218": [-1.46, -2.3, -1.4], "O181": [-0.07, -3.01, -0.68], "Ge15": [1.66, -1.54, 2.26], "O111": [-2.63, 1.9, -0.51], "Al159": [-3.21, 0.32, -0.71], "O215": [2.54, -0.74, -2.18], "O190": [1.16, 1.09, -3.17], "O204": [-1.62, 1.08, -3.28], "Al136": [-2.14, -0.71, -3.39], "Ge5": [3.34, 2.53, 0.92], "O172": [-3.61, 0.16, -2.44], "O113": [-2.77, -3.49, -0.74], "O145": [-2.62, -2.38, -2.8], "Al213": [-5.4, -0.25, -2.25], "Al180": [2.32, -3.15, -4.4], "O129": [3.59, 0.75, -4.71], "O125": [2.32, -1.62, -5.28], "O216": [-5.39, -0.79, -4.01], "Al151": [-4.38, 0.03, -5.19], "Al123": [1.45, -0.89, -6.71], "Al141": [5.44, -2.55, -3.73], "Al152": [4.08, -0.72, -5.75], "O155": [4.85, -2.39, -5.51], "O140": [3.17, -0.4, -7.24], "O212": [-5.55, 0.05, -6.52]}}], "higher_forms_with_the_passivant": {"charge 0": {"HSE06": [{"eV_higher": 0.18, "net_spin_moment_mu_B": 0, "new_bonds_angstrom": {"Ge4–O243": 1.73, "O243–H244": 0.98}}], "r²SCAN": [{"eV_higher": 0.16, "net_spin_moment_mu_B": 0, "new_bonds_angstrom": {"Ge4–O243": 1.74, "O243–H244": 0.98}}, {"eV_higher": 0.23, "net_spin_moment_mu_B": 0, "new_bonds_angstrom": {"Ge4–O243": 1.81, "O121–Al185": 2.06, "O243–H244": 0.98}, "broken_bonds_angstrom": {"O121–Al218": 3.34, "Al123–O220": 2.5}}, {"eV_higher": 0.27, "net_spin_moment_mu_B": 0, "new_bonds_angstrom": {"Ge4–O243": 1.78, "O121–Al185": 2.1, "O243–H244": 0.97}, "broken_bonds_angstrom": {"O121–Al218": 3.29}}, {"eV_higher": 0.47, "net_spin_moment_mu_B": 0, "new_bonds_angstrom": {"Ge4–O243": 1.76, "Ge15–O181": 1.98, "O243–H244": 0.96}, "broken_bonds_angstrom": {"Ge15–Ge23": 3.31}}]}}, "run_times": ["r²SCAN relaxation in our DFT code, 18 runs (241 to 243 atoms): 102 to 784 s each on 16 vCPUs (AMD EPYC, Intel Xeon).", "search of the defect's forms with the learned potential PET-MAD, 3 runs (241 to 243 atoms): 185 to 772 s each on 16 vCPUs (AMD EPYC).", "r²SCAN single point with a search for lower states in our DFT code, 5 runs (241 to 243 atoms): 150 to 390 s each on 16 vCPUs (AMD EPYC, Intel Xeon).", "r²SCAN rough single points on the proposed forms in our DFT code, 8 runs (241 to 243 atoms): 38 to 624 s each on 16 vCPUs (AMD EPYC, Intel Xeon).", "HSE06 relaxation in our DFT code, 3 runs (242 to 243 atoms): 231 to 651 s each on 32 vCPUs (AMD EPYC, Intel Xeon).", "HSE06 single point with a search for lower states in our DFT code, 2 runs (241 to 242 atoms): 51 to 54 s each on one H100.", "HSE06 relaxation in our DFT code, 2 runs (241 atoms): 20 to 24 s each on one H100.", "HSE06 relaxation in our DFT code (241 atoms): 26 s on one H200.", "HSE06 single point with a search for lower states in our DFT code, 2 runs (241 atoms): 44 to 53 s each on one H200.", "HISS single point with a search for lower states in our DFT code (241 atoms): 62 s on one H100.", "HISS single point with a search for lower states in our DFT code, 3 runs (241 to 242 atoms): 58 to 83 s each on one H200.", "TASK single point with a search for lower states in our DFT code, 4 runs (241 to 242 atoms): 160 to 442 s each on 16 vCPUs (AMD EPYC).", "relaxations with a learned potential, and not DFT, 2 runs (243 atoms): 9 to 22 s each on one shared H100.", "r²SCAN relaxation in our DFT code, 7 runs (243 atoms): 16 to 27 s each on one H100.", "HSE06 single point with a search for lower states in our DFT code (243 atoms): 1,235 s on 32 vCPUs (AMD EPYC).", "HISS single point with a search for lower states in our DFT code (243 atoms): 1,361 s on 32 vCPUs (AMD EPYC)."]}